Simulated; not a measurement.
{"material": "TaNi₃ on β-Ga₂O₃(001)", "family": "contacts to zinc oxide and gallium oxide", "design": {"semiconductor": "beta-Ga2O3", "face": "(001)", "contact": "TaNi3"}, "name": "TaNi₃ on β-Ga₂O₃(001)", "semiconductor": "beta-Ga2O3", "semiconductor_face": "(001)", "contact": "TaNi3", "contact_structure": "relaxed from COD 1522612", "contact_space_group": "I4/mmm", "spin": "none, so any magnetic order is left out", "terminating_element": null, "segregated_element": null, "method": "Periodic cells of alternating semiconductor and contact, each with two interfaces and its own orientation of the contact, which takes the strain. The learned potential PET-MAD chose each cell's endings and arrangement. The DFT code then relaxed all but the semiconductor's middle in r²SCAN (PAW, 480 eV). A barrier joins r²SCAN's Fermi level to the bulk's HSE06 band edges through the electrostatic potential in that middle. It and the interface energy are means of the cell's two interfaces. The interface energy is against the bulk semiconductor and the strained contact, whose strain energy is the learned potential's, at the chemical potentials given, which are in the middle of any range that is left free, and against the pure element for any added atoms. That with no reservoir has each cell at the potentials that favour it least, of those that the two crystals allow. A relaxation has settled once its forces are under 0.12 eV/Å and the next step promises under 0.03 eV, or once they are under 0.35 eV/Å and two steps have gained under 0.03 eV.", "check_against_measurements": {"summary": "This method failed its comparison with measurements on such contacts. Against published electron barriers of 28 contacts on ZnO and β-Ga₂O₃, it was 0.57 eV off (root mean square), and 0.28 eV too low on average. The difference between two contacts was 0.75 eV off, which is worse than the 0.25 eV of predicting none, as it makes barriers vary with the metal far more than measured ones do. Compounds and interface energies are unchecked. That comparison came before the search was made to favour stoichiometric faces, and a rerun of most of its cases was still worse than predicting none. The calculated gaps of ZnO and β-Ga₂O₃ are only 2.50 and 4.19 eV, against a measured 3.35 (as quoted in Allen's thesis, University of Canterbury, 2008) and 4.88 (as quoted by Mock et al., Physical Review B 96, 245205, 2017), so hole barriers are probably too low. So these values are this method's, and aren't known to be a real contact's.", "properties": {}}, "notes": ["with one cell, the barrier is that of the arrangement found, and another search could give a different one", "every interface is clean and at 0 K; the search lets the outer 3 to 4 Å of each crystal mix, which for a reactive metal can take up most or all of the contact, as that may be only 11 Å thick", "the search is short and can miss the lowest arrangement, and the barriers have no image lowering or band bending", "the k-mesh is shifted to leave out the zone's centre, so states at a band's very edge aren't sampled; a negative barrier means that the Fermi level lies in the band, and its size is rough", "in choosing the cells, any more or less O than a stoichiometric face has was priced at whichever end of the semiconductor's range of chemical potentials favours it least"], "caution": "Some of these results are doubtful; see the notes after them.", "electron_barrier_eV": 0.34, "hole_barrier_eV": 3.85, "hse06_band_gap_eV": 4.19, "interface_energy_J_per_m2": 1.84, "interface_energy_with_no_reservoir_J_per_m2": 1.97, "values_are": "means over the cells", "cells_without_a_result": 0, "barrier_standard_error_eV": 0.27, "barrier_standard_error_is": "from the 0.27 eV by which such a contact's cells usually scatter", "chemical_potentials_against_the_elements_eV": {"Ga": -2.61, "O": -1.74, "Ta": -0.68, "Ni": -0.23}, "cells": [{"contact_face": "(110)", "contact_strains_percent": [3.5, -4.7], "area_angstrom2": 74.5, "formula": "Ga64Ni55O96Ta20", "electron_barrier_eV": 0.34, "hole_barrier_eV": 3.85, "interface_energy_J_per_m2": 1.84, "rough_electron_barriers_at_the_semiconductors_upper_and_lower_faces_from_the_field_in_its_middle_eV": [0.16, 0.51], "k_mesh": [4, 4, 1], "largest_force_eV_per_angstrom": 0.101, "relaxation_settled": true, "thickest_mixed_layer_angstrom": 0.0, "contact_atoms": 75, "contact_atoms_over_3.6_angstrom_from_the_semiconductors": 48, "structure_from_the_learned_potential": {"lattice_angstrom": [[4.557, 6.128, 0.0], [-7.596, 6.128, 0.0], [-0.78, 4.274, 35.44]], "species": ["Ni", "Ni", "Ni", "Ni", "Ni", "Ni", "Ni", "Ni", "Ta", "Ni", "Ni", "Ni", "Ta", "Ni", "Ta", "Ni", "Ta", "Ni", "Ni", "O", "O", "O", "O", "Ga", "Ga", "Ga", "Ga", "O", "O", "O", "O", "Ga", "Ga", "Ga", "Ga", "O", "O", "O", "O", "O", "O", "O", "O", "Ga", "Ga", "Ga", "Ga", "O", "O", "O", "O", "Ga", "Ga", "Ga", "Ga", "O", "O", "O", "O", "O", "O", "O", "O", "Ga", "Ga", "Ga", "Ga", "O", "O", "O", "O", "Ga", "Ga", "Ga", "Ga", "O", "O", "O", "O", "O", "O", "O", "O", "Ga", "Ga", "Ga", "Ga", "O", "O", "O", "O", "Ga", "Ga", "Ga", "Ga", "O", "O", "O", "O", "O", "O", "O", "O", "Ga", "Ga", "Ga", "Ga", "O", "O", "O", "O", "Ga", "Ga", "Ga", "Ga", "O", "O", "O", "O", "O", "O", "O", "O", "Ga", "Ga", "Ga", "Ga", "O", "O", "O", "O", "Ga", "Ga", "Ga", "Ga", "O", "O", "O", "O", "O", "O", "O", "O", "Ga", "Ga", "Ga", "Ga", "O", "O", "O", "O", "Ga", "Ga", "Ga", "Ga", "O", "O", "O", "O", "O", "O", "O", "O", "Ga", "Ga", "Ga", "Ga", "O", "O", "O", "Ga", "O", "Ga", "Ga", "O", "O", "O", "Ga", "O", "Ta", "Ta", "Ta", "Ta", "Ni", "Ni", "Ni", "Ni", "Ni", "Ni", "Ni", "Ni", "Ni", "Ni", "Ni", "Ni", "Ni", "Ni", "Ni", "Ta", "Ni", "Ta", "Ta", "Ta", "Ni", "Ni", "Ni", "Ni", "Ni", "Ni", "Ni", "Ni", "Ta", "Ta", "Ta", "Ta", "Ni", "Ni", "Ni", "Ni", "Ni", "Ni", "Ni", "Ni", "Ni", "Ni", "Ni", "Ni", "Ta", "Ta", "Ta", "Ta", "Ni", "Ni", "Ni", "Ni"], "cartesian_positions_angstrom": [[-0.538, 3.12, -14.421], [-2.441, 4.753, -14.267], [-2.053, 9.302, -14.128], [-3.946, 10.819, -14.086], [-4.421, 6.165, -14.03], [1.68, 6.06, -13.95], [-6.274, 7.646, -14.047], [-0.364, 7.649, -13.87], [1.268, 3.744, -12.971], [-0.868, 1.046, -12.925], [-4.2, 3.841, -12.781], [-4.12, 8.653, -12.73], [-6.358, 5.408, -12.586], [-0.29, 5.561, -12.464], [-2.562, 6.61, -12.577], [-1.716, 3.466, -12.498], [1.343, 7.626, -11.918], [-1.619, 8.833, -11.944], [3.068, 4.923, -11.8], [-6.144, 6.163, -10.805], [0.091, 6.442, -10.719], [-2.991, 6.277, -10.729], [2.857, 6.495, -10.733], [0.002, 9.684, -10.353], [-3.182, 9.575, -10.284], [1.58, 3.423, -10.248], [-1.437, 3.412, -10.258], [-1.555, 8.543, -9.931], [1.466, 8.476, -9.904], [0.064, 2.373, -9.804], [-4.574, 8.422, -9.798], [-4.565, 6.586, -9.504], [-0.02, 0.506, -9.503], [-1.495, 6.642, -9.455], [1.509, 6.581, -9.248], [-4.546, 4.728, -8.905], [-1.48, 4.715, -8.886], [-3.09, 10.864, -8.883], [1.509, 4.689, -8.791], [-6.082, 6.724, -8.141], [-3.014, 6.74, -8.126], [-0.029, 6.768, -8.072], [3.05, 6.764, -8.077], [-3.028, 4.852, -7.441], [-1.535, 10.98, -7.439], [-0.002, 4.808, -7.398], [3.04, 4.818, -7.396], [-3.033, 2.939, -7.179], [-1.534, 9.074, -7.182], [-4.558, 9.05, -7.108], [0.008, 2.923, -7.093], [-6.073, 8.055, -6.803], [-3.037, 8.076, -6.801], [-0.009, 8.139, -6.777], [-1.519, 1.976, -6.764], [-3.037, 11.329, -6.277], [-4.558, 5.175, -6.297], [1.518, 5.22, -6.266], [-1.522, 5.185, -6.28], [-0.002, 7.623, -5.04], [-1.526, 1.475, -5.026], [-3.032, 7.601, -5.043], [-6.075, 7.588, -5.039], [-3.038, 10.878, -4.484], [-4.557, 4.751, -4.484], [1.519, 4.751, -4.484], [-1.519, 4.751, -4.484], [0.0, 3.757, -4.196], [-4.557, 9.885, -4.196], [-3.038, 3.757, -4.196], [-1.519, 9.885, -4.196], [0.0, 1.848, -3.866], [-4.557, 7.976, -3.866], [1.519, 7.976, -3.866], [-1.519, 7.976, -3.866], [-3.038, 12.213, -3.178], [-4.557, 6.085, -3.178], [1.519, 6.085, -3.178], [-1.519, 6.085, -3.178], [0.0, 8.141, -2.462], [-1.519, 2.013, -2.462], [-3.038, 8.141, -2.462], [-6.076, 8.141, -2.462], [0.0, 6.251, -1.775], [3.038, 6.251, -1.775], [-3.038, 6.251, -1.775], [-6.076, 6.251, -1.775], [0.0, 4.341, -1.445], [3.038, 4.341, -1.445], [-3.038, 4.341, -1.445], [-1.519, 10.469, -1.445], [0.0, 9.476, -1.156], [-1.519, 3.348, -1.156], [-3.038, 9.476, -1.156], [1.519, 3.348, -1.156], [0.0, 0.476, -0.616], [-4.557, 6.604, -0.616], [1.519, 6.604, -0.616], [-1.519, 6.604, -0.616], [0.0, 9.008, 0.616], [-1.519, 2.88, 0.616], [-3.038, 9.008, 0.616], [1.519, 2.88, 0.616], [0.0, 0.008, 1.156], [-4.557, 6.136, 1.156], [1.519, 6.136, 1.156], [-1.519, 6.136, 1.156], [0.0, 5.143, 1.445], [3.038, 5.143, 1.445], [-3.038, 5.143, 1.445], [-6.076, 5.143, 1.445], [0.0, 3.233, 1.775], [-4.557, 9.361, 1.775], [-3.038, 3.233, 1.775], [-1.519, 9.361, 1.775], [0.0, 1.343, 2.462], [-4.557, 7.471, 2.462], [1.519, 7.471, 2.462], [-1.519, 7.471, 2.462], [0.0, 9.527, 3.178], [-1.519, 3.399, 3.178], [-3.038, 9.527, 3.178], [1.519, 3.399, 3.178], [0.0, 7.636, 3.866], [-1.519, 1.509, 3.866], [-3.038, 7.636, 3.866], [-6.076, 7.636, 3.866], [0.0, 5.727, 4.196], [3.038, 5.727, 4.196], [-3.038, 5.727, 4.196], [-6.076, 5.727, 4.196], [-4.557, 4.734, 4.484], [-1.519, 4.734, 4.484], [-3.038, 10.861, 4.484], [1.519, 4.734, 4.484], [-0.001, 1.902, 5.04], [-4.555, 7.977, 5.038], [1.511, 8.039, 5.024], [-1.516, 7.97, 5.06], [-4.587, 4.361, 6.324], [-1.518, 4.393, 6.301], [-3.026, 10.333, 6.24], [1.546, 4.317, 6.289], [-4.597, 7.449, 6.761], [1.54, 7.516, 6.749], [-1.518, 7.476, 6.797], [-0.013, 1.429, 6.8], [3.044, 6.557, 7.074], [-6.127, 6.554, 7.17], [0.031, 6.592, 7.23], [-3.056, 6.594, 7.287], [-3.056, 4.695, 7.436], [0.037, 4.687, 7.429], [3.083, 4.671, 7.428], [-1.585, 10.797, 7.496], [-3.02, 2.776, 8.03], [-0.002, 2.813, 8.064], [-4.631, 8.739, 8.112], [-1.474, 8.731, 8.215], [-3.087, 10.757, 8.742], [1.547, 4.808, 8.879], [-1.545, 4.853, 8.892], [-4.679, 4.707, 8.974], [-3.115, 8.955, 9.27], [0.108, 8.903, 9.313], [1.494, 2.841, 9.359], [-1.557, 2.984, 9.421], [3.159, 7.278, 9.723], [-6.196, 7.161, 10.042], [0.126, 7.142, 10.178], [1.809, 6.091, 10.276], [-2.72, 7.501, 10.42], [-1.379, 5.988, 10.429], [-5.065, 5.725, 10.595], [0.029, 3.21, 10.659], [-3.115, 3.122, 10.679], [-4.622, 9.376, 10.684], [-0.106, 1.07, 11.163], [-1.969, 10.669, 11.172], [-3.71, 10.461, 11.958], [-3.251, 6.895, 12.275], [0.867, 8.332, 12.329], [0.284, 3.753, 12.529], [2.68, 6.378, 12.526], [-5.297, 8.294, 12.516], [-1.171, 9.646, 12.573], [-1.614, 5.173, 12.616], [0.174, 1.361, 13.601], [-5.415, 5.998, 13.588], [-3.634, 4.372, 13.722], [-1.735, 2.842, 13.733], [0.562, 5.96, 13.764], [-1.272, 7.48, 13.748], [-3.246, 8.928, 13.819], [2.374, 4.333, 13.925], [-3.013, 11.308, 14.761], [-3.41, 6.64, 14.958], [0.776, 8.228, 14.958], [-5.348, 8.127, 14.998], [0.348, 3.547, 15.056], [2.665, 6.67, 15.057], [-1.141, 9.763, 15.029], [-1.523, 5.121, 15.048], [-1.339, 7.426, 16.242], [-1.706, 2.837, 16.309], [2.458, 4.335, 16.343], [-5.498, 5.899, 16.273], [0.57, 5.88, 16.314], [0.182, 1.296, 16.286], [-3.242, 8.93, 16.296], [-3.609, 4.389, 16.316], [-3.428, 6.663, 17.637], [0.761, 8.184, 17.484], [0.377, 3.592, 17.616], [-3.041, 11.255, 17.479], [-1.138, 9.734, 17.572], [-1.53, 5.134, 17.573], [2.643, 6.635, 17.61], [-5.325, 8.174, 17.574], [-3.216, 8.998, 18.758], [-3.632, 4.333, 18.822], [0.55, 5.888, 18.844], [0.174, 1.266, 18.816], [-1.317, 7.46, 18.699], [-1.716, 2.805, 18.838], [2.461, 4.354, 18.876], [-5.517, 5.875, 18.887], [-5.295, 8.128, 20.102], [-1.13, 9.775, 20.167], [-1.604, 5.104, 20.078], [2.647, 6.648, 20.199], [-3.074, 11.26, 20.107], [-3.524, 6.59, 20.949], [0.771, 8.2, 20.016], [0.352, 3.553, 20.156]]}, "structure_relaxed_in_r2scan": {"lattice_angstrom": [[4.557, 6.128, 0.0], [-7.596, 6.128, 0.0], [-0.779, 4.236, 35.459]], "species": ["Ni", "Ni", "Ni", "Ni", "Ni", "Ni", "Ni", "Ni", "Ta", "Ni", "Ni", "Ni", "Ta", "Ni", "Ta", "Ni", "Ta", "Ni", "Ni", "O", "O", "O", "O", "Ga", "Ga", "Ga", "Ga", "O", "O", "O", "O", "Ga", "Ga", "Ga", "Ga", "O", "O", "O", "O", "O", "O", "O", "O", "Ga", "Ga", "Ga", "Ga", "O", "O", "O", "O", "Ga", "Ga", "Ga", "Ga", "O", "O", "O", "O", "O", "O", "O", "O", "Ga", "Ga", "Ga", "Ga", "O", "O", "O", "O", "Ga", "Ga", "Ga", "Ga", "O", "O", "O", "O", "O", "O", "O", "O", "Ga", "Ga", "Ga", "Ga", "O", "O", "O", "O", "Ga", "Ga", "Ga", "Ga", "O", "O", "O", "O", "O", "O", "O", "O", "Ga", "Ga", "Ga", "Ga", "O", "O", "O", "O", "Ga", "Ga", "Ga", "Ga", "O", "O", "O", "O", "O", "O", "O", "O", "Ga", "Ga", "Ga", "Ga", "O", "O", "O", "O", "Ga", "Ga", "Ga", "Ga", "O", "O", "O", "O", "O", "O", "O", "O", "Ga", "Ga", "Ga", "Ga", "O", "O", "O", "O", "Ga", "Ga", "Ga", "Ga", "O", "O", "O", "O", "O", "O", "O", "O", "Ga", "Ga", "Ga", "Ga", "O", "O", "O", "Ga", "O", "Ga", "Ga", "O", "O", "O", "Ga", "O", "Ta", "Ta", "Ta", "Ta", "Ni", "Ni", "Ni", "Ni", "Ni", "Ni", "Ni", "Ni", "Ni", "Ni", "Ni", "Ni", "Ni", "Ni", "Ni", "Ta", "Ni", "Ta", "Ta", "Ta", "Ni", "Ni", "Ni", "Ni", "Ni", "Ni", "Ni", "Ni", "Ta", "Ta", "Ta", "Ta", "Ni", "Ni", "Ni", "Ni", "Ni", "Ni", "Ni", "Ni", "Ni", "Ni", "Ni", "Ni", "Ta", "Ta", "Ta", "Ta", "Ni", "Ni", "Ni", "Ni"], "cartesian_positions_angstrom": [[-0.559, 3.168, -14.363], [-2.465, 4.804, -14.24], [-2.075, 9.372, -14.18], [-3.965, 10.865, -14.114], [-4.433, 6.223, -14.035], [1.646, 6.09, -13.97], [-6.287, 7.709, -14.05], [-0.399, 7.688, -13.855], [1.284, 3.792, -12.962], [-0.916, 1.062, -12.934], [-4.203, 3.844, -12.749], [-4.108, 8.662, -12.802], [-6.368, 5.502, -12.592], [-0.349, 5.576, -12.541], [-2.591, 6.605, -12.559], [-1.792, 3.463, -12.482], [1.309, 7.616, -11.971], [-1.681, 8.911, -11.988], [3.178, 4.907, -11.789], [-6.14, 6.19, -10.782], [0.096, 6.436, -10.716], [-2.986, 6.324, -10.699], [2.904, 6.449, -10.684], [0.002, 9.655, -10.351], [-3.162, 9.573, -10.267], [1.573, 3.417, -10.257], [-1.438, 3.401, -10.264], [-1.545, 8.542, -9.891], [1.476, 8.458, -9.892], [0.059, 2.382, -9.76], [-4.57, 8.443, -9.756], [-4.566, 6.597, -9.509], [-0.028, 0.512, -9.498], [-1.481, 6.651, -9.451], [1.517, 6.573, -9.279], [-4.542, 4.729, -8.895], [-1.483, 4.717, -8.866], [-3.071, 10.862, -8.837], [1.514, 4.687, -8.77], [-6.078, 6.732, -8.122], [-3.013, 6.747, -8.1], [-0.019, 6.764, -8.057], [3.042, 6.762, -8.05], [-3.027, 4.863, -7.454], [-1.534, 10.985, -7.449], [0.001, 4.818, -7.41], [3.043, 4.833, -7.401], [-3.032, 2.954, -7.138], [-1.529, 9.084, -7.127], [-4.557, 9.068, -7.053], [0.008, 2.938, -7.046], [-6.071, 8.065, -6.808], [-3.036, 8.083, -6.8], [-0.004, 8.135, -6.783], [-1.519, 1.981, -6.768], [-3.034, 11.336, -6.258], [-4.557, 5.177, -6.283], [1.519, 5.219, -6.248], [-1.52, 5.185, -6.267], [-0.001, 7.637, -5.026], [-1.525, 1.492, -5.012], [-3.031, 7.617, -5.026], [-6.075, 7.608, -5.026], [-3.038, 10.878, -4.484], [-4.557, 4.751, -4.484], [1.519, 4.751, -4.484], [-1.519, 4.751, -4.484], [0.0, 3.757, -4.196], [-4.557, 9.885, -4.196], [-3.038, 3.757, -4.196], [-1.519, 9.885, -4.196], [0.0, 1.848, -3.866], [-4.557, 7.976, -3.866], [1.519, 7.976, -3.866], [-1.519, 7.976, -3.866], [-3.038, 12.213, -3.178], [-4.557, 6.085, -3.178], [1.519, 6.085, -3.178], [-1.519, 6.085, -3.178], [0.0, 8.141, -2.462], [-1.519, 2.013, -2.462], [-3.038, 8.141, -2.462], [-6.076, 8.141, -2.462], [0.0, 6.251, -1.775], [3.038, 6.251, -1.775], [-3.038, 6.251, -1.775], [-6.076, 6.251, -1.775], [0.0, 4.341, -1.445], [3.038, 4.341, -1.445], [-3.038, 4.341, -1.445], [-1.519, 10.469, -1.445], [0.0, 9.476, -1.156], [-1.519, 3.348, -1.156], [-3.038, 9.476, -1.156], [1.519, 3.348, -1.156], [0.0, 0.476, -0.616], [-4.557, 6.604, -0.616], [1.519, 6.604, -0.616], [-1.519, 6.604, -0.616], [0.0, 9.008, 0.616], [-1.519, 2.88, 0.616], [-3.038, 9.008, 0.616], [1.519, 2.88, 0.616], [0.0, 0.008, 1.156], [-4.557, 6.136, 1.156], [1.519, 6.136, 1.156], [-1.519, 6.136, 1.156], [0.0, 5.143, 1.445], [3.038, 5.143, 1.445], [-3.038, 5.143, 1.445], [-6.076, 5.143, 1.445], [0.0, 3.233, 1.775], [-4.557, 9.361, 1.775], [-3.038, 3.233, 1.775], [-1.519, 9.361, 1.775], [0.0, 1.343, 2.462], [-4.557, 7.471, 2.462], [1.519, 7.471, 2.462], [-1.519, 7.471, 2.462], [0.0, 9.527, 3.178], [-1.519, 3.399, 3.178], [-3.038, 9.527, 3.178], [1.519, 3.399, 3.178], [0.0, 7.636, 3.866], [-1.519, 1.509, 3.866], [-3.038, 7.636, 3.866], [-6.076, 7.636, 3.866], [0.0, 5.727, 4.196], [3.038, 5.727, 4.196], [-3.038, 5.727, 4.196], [-6.076, 5.727, 4.196], [-4.557, 4.734, 4.484], [-1.519, 4.734, 4.484], [-3.038, 10.861, 4.484], [1.519, 4.734, 4.484], [0.001, 1.877, 5.03], [-4.555, 7.963, 5.023], [1.514, 8.018, 5.008], [-1.518, 7.957, 5.042], [-4.577, 4.334, 6.296], [-1.515, 4.368, 6.283], [-3.023, 10.332, 6.225], [1.547, 4.304, 6.266], [-4.592, 7.451, 6.764], [1.549, 7.501, 6.748], [-1.52, 7.463, 6.792], [-0.004, 1.419, 6.815], [3.055, 6.539, 7.039], [-6.115, 6.531, 7.125], [0.031, 6.566, 7.16], [-3.057, 6.565, 7.234], [-3.053, 4.667, 7.444], [0.043, 4.668, 7.44], [3.08, 4.656, 7.431], [-1.565, 10.775, 7.492], [-3.009, 2.75, 8.015], [0.025, 2.803, 8.056], [-4.612, 8.742, 8.095], [-1.478, 8.72, 8.186], [-3.062, 10.764, 8.713], [1.568, 4.812, 8.839], [-1.545, 4.832, 8.866], [-4.658, 4.676, 8.926], [-3.11, 8.98, 9.286], [0.115, 8.859, 9.292], [1.514, 2.836, 9.38], [-1.545, 2.981, 9.452], [3.19, 7.288, 9.71], [-6.169, 7.166, 10.04], [0.115, 7.092, 10.091], [1.832, 6.104, 10.27], [-2.682, 7.555, 10.431], [-1.394, 5.983, 10.433], [-5.021, 5.706, 10.589], [0.05, 3.259, 10.644], [-3.136, 3.068, 10.671], [-4.587, 9.415, 10.636], [-0.082, 1.035, 11.173], [-1.957, 10.675, 11.18], [-3.716, 10.474, 11.959], [-3.25, 6.931, 12.277], [0.886, 8.35, 12.375], [0.263, 3.737, 12.543], [2.671, 6.387, 12.515], [-5.316, 8.289, 12.569], [-1.188, 9.644, 12.602], [-1.671, 5.162, 12.607], [0.162, 1.364, 13.594], [-5.436, 6.01, 13.65], [-3.652, 4.354, 13.783], [-1.743, 2.852, 13.768], [0.545, 5.952, 13.77], [-1.291, 7.488, 13.766], [-3.263, 8.937, 13.843], [2.355, 4.326, 13.917], [-3.036, 11.307, 14.77], [-3.434, 6.637, 14.98], [0.751, 8.227, 15.003], [-5.366, 8.142, 15.021], [0.339, 3.576, 15.096], [2.635, 6.668, 15.049], [-1.164, 9.76, 15.056], [-1.538, 5.134, 15.062], [-1.362, 7.438, 16.269], [-1.728, 2.84, 16.32], [2.438, 4.352, 16.36], [-5.525, 5.898, 16.288], [0.548, 5.899, 16.323], [0.154, 1.296, 16.283], [-3.265, 8.942, 16.331], [-3.627, 4.39, 16.355], [-3.447, 6.675, 17.646], [0.735, 8.195, 17.525], [0.356, 3.606, 17.623], [-3.061, 11.266, 17.507], [-1.161, 9.741, 17.591], [-1.549, 5.14, 17.587], [2.625, 6.651, 17.603], [-5.347, 8.192, 17.594], [-3.244, 8.999, 18.793], [-3.65, 4.351, 18.848], [0.534, 5.901, 18.849], [0.158, 1.284, 18.804], [-1.348, 7.457, 18.75], [-1.734, 2.818, 18.84], [2.444, 4.36, 18.888], [-5.535, 5.897, 18.898], [-5.324, 8.142, 20.127], [-1.156, 9.778, 20.165], [-1.614, 5.111, 20.093], [2.635, 6.664, 20.169], [-3.089, 11.278, 20.122], [-3.555, 6.594, 20.906], [0.745, 8.189, 20.037], [0.336, 3.577, 20.147]]}}], "notes_on_the_results": {"notes": ["at electron barriers under 0.31 eV the Fermi level is inside r²SCAN's own conduction band, whose electrons may hold the barrier up", "the search could add or remove atoms at the chemical potentials given, as if from a reservoir, and the interface energy includes what that gained; had the two crystals been their only source, with pure elements left over, the same cells would give 1.97 J/m², or less if those elements reacted in turn", "the valence edge is the highest level on the k-mesh, without spin–orbit coupling, so the gap and the hole barrier may be a little over this method's converged values"]}, "run_times": ["structure search with the learned potential PET-MAD (235 atoms): 1,271 s on 16 vCPUs (AMD EPYC).", "r²SCAN relaxation (235 atoms): 761 s on 16 vCPUs (AMD EPYC).", "r²SCAN single point (235 atoms): 994 s on 60 vCPUs (AMD EPYC)."]}